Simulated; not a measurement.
{"formula": "LiNdGe2", "space_group": "Pnma", "property": "Bader charges", "method": {"name": "r²SCAN, with Bader's analysis of the density", "program": "our DFT code", "known_error": "In our tests on ten compounds of lanthanides with 4f in the core, our DFT code's charge on the lanthanide was 0.03 to 0.08 e higher than VASP's, and no other element's differed by more."}, "notes": ["Sites are numbered by element in the order of the structure's list, and are given only where an element's atoms differ by 0.05 e or more.", "A Bader charge is not an oxidation state: in a salt it's usually smaller, and in an alloy it also counts how the atoms share the space.", "Our own script averages the atoms' charges, and gives any maximum of the density on a bond between two like atoms of a non-metal or metalloid to those atoms.", "Electrons between the atoms, as in an electride, count as an atom's unless the density has a maximum there.", "The remaining notes are on the crystal's structure and ground state.", "Nd is calculated as trivalent, with its 4f electrons held in the core, so their moment and levels are left out. Its PAW file is pslibrary's, regenerated with an added f projector that was set by agreement with VASP."], "values": {"mean_charges_e": {"Li": 0.85, "Nd": 1.46, "Ge": -1.15}, "charges_of_unlike_sites_e": {"Ge1": -1.21, "Ge2": -1.09}, "mean_basin_volumes_Å3": {"Li": 3.6, "Nd": 21.8, "Ge": 28.6}}, "structure": {"cell": {"a": 7.842, "b": 3.941, "c": 10.694}, "sites": [["Li", "4c", 0.0093, 0.25, 0.1098], ["Nd", "4c", 0.3613, 0.25, 0.8648], ["Ge", "4c", 0.2772, 0.25, 0.5677], ["Ge", "4c", 0.3436, 0.25, 0.1831]], "relaxed_in": "r²SCAN", "starting_structure": "a measured one from the Crystallography Open Database"}, "ground_state": {"method": "r²SCAN", "program": "our DFT code", "energy_above_hull_meV_per_atom": 0, "magnetic_order_without_4f_moments": "none"}, "run_times": {"this_property": ["Our DFT code, r²SCAN single point with Bader charges (16 atoms, 300 k-points): 25 s on 16 vCPUs (AMD EPYC)."]}}